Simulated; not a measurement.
{"formula": "Ca2PtGa2", "space_group": "C2/m", "property": "Bader charges", "method": {"name": "r²SCAN, with Bader's analysis of the density", "program": "our DFT code", "known_error": "In our tests on over 100 crystals, our DFT code's and VASP's mean charges of an element differed by 0.01 e in the median, and by about 0.3 e at most, in perchlorates, where our DFT code's match a calculation with all the electrons."}, "notes": ["Sites are numbered by element in the order of the structure's list, and are given only where an element's atoms differ by 0.05 e or more.", "A Bader charge is not an oxidation state: in a salt it's usually smaller, and in an alloy it also counts how the atoms share the space.", "Our own script averages the atoms' charges, and gives any maximum of the density on a bond between two like atoms of a non-metal or metalloid to those atoms.", "Electrons between the atoms, as in an electride, count as an atom's unless the density has a maximum there.", "The values leave out spin–orbit coupling."], "structure": {"cell": {"a": 10.686, "b": 4.428, "c": 10.698, "beta": 116.6}, "sites": [["Ca", "4i", 0.0002, 0, 0.1682], ["Ca", "4i", 0.193, 0, 0.6146], ["Pt", "4i", 0.2822, 0, 0.1598], ["Ga", "4i", 0.3335, 0, 0.9417], ["Ga", "4i", 0.4906, 0, 0.6151]], "relaxed_in": "r²SCAN", "starting_structure": "a calculated one from the Alexandria database"}, "values": {"mean_charges_e": {"Ca": 1.37, "Pt": -1.67, "Ga": -0.54}, "charges_of_unlike_sites_e": {"Ga1": -0.01, "Ga2": -1.06}, "mean_basin_volumes_Å3": {"Ca": 14.9, "Pt": 30.3, "Ga": 26.5}}, "ground_state": {"method": "r²SCAN", "program": "our DFT code", "energy_above_hull_meV_per_atom": 39, "magnetic_order": "none"}, "run_times": {"this_property": ["Our DFT code, r²SCAN single point with Bader charges (10 atoms, 450 k-points): 15 s on 16 vCPUs (AMD EPYC)."]}}